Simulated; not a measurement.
{"material": "amorphous Be₀.₅Si₀.₅O₁.₀₉N₀.₂₇ on Ge", "family": "amorphous insulators on silicon, germanium and other cubic channels", "design": {"channel": "Ge", "host": "Si", "guest": "Be", "share": 0.5, "nitrogen": 0.2}, "what": "one periodic stack of amorphous Be₀.₅Si₀.₅O₁.₀₉N₀.₂₇ and Ge(001), with two interfaces", "formula": "Be35Ge88N22O88Si35", "method": "A stack is periodic, with two abrupt interfaces on Ge(001), and has no native oxide, interlayer, hydrogen or fixed charge. The insulator has just enough extra anions to take the electrons of the faces' cut bonds. The insulator was melted and quenched between the faces by the learned potential PET-MAD, with every mass set to 25 u, under restraints that keep the channel whole, its back bonds free of anions, the anions apart and the film unpolarised. Then r²SCAN relaxed it for up to about eight steps at one k-point, with the channel's inner planes held, and lined up the two sides by the potentials at their atoms. The insulator's edges are medians over 6 cells of the glass alone, which PET-MAD quenched and r²SCAN relaxed. They are from PBE0 with 1/ε∞ of exact exchange, in one snapshot of PET-MAD's zero-point and 300 K vibrations. The channel's edges are HSE06's at r²SCAN's lattice, with the valence edge raised as spin–orbit coupling raises r²SCAN's. The code is our DFT code, but for the channel's lattice and spin–orbit shift and the glass's ε∞, which are VASP's.", "check_against_measurements": {"summary": "This method failed its check, against internal photoemission from one group on 12 channels and photoemission from seven groups on silicon. Between channels, a change in the insulator's conduction edge over the channel's valence edge was 0.68 eV off (root mean square), where 0.5 was allowed and predicting no change gives 0.70. A change of insulator was 0.69 eV off for electrons, against 0.64, and 0.87 for holes, against 0.92. Without silica, both were about twice as far off as predicting no change. Against internal photoemission, the conduction edges of insulators other than silica lay 0.5 eV too low on silicon, on average, and 0.5 eV too high on germanium. Barriers for holes were 0.7 eV too high on average, and Al₂O₃'s and HfO₂'s on silicon 0.9 to 2.3 eV too high. Nine of the alloy channels weren't compared, SiGe among them. The channel's gap, which the barrier for electrons subtracts, is unchecked, as are the density, the permittivity and the bonds.", "properties": {}}, "caveats": ["The potential feels no long-range field, and it sets where the ions near the interface end up, and so the interface's dipole. Melting eight pairs again in r²SCAN moved their mean barriers by up to 0.7 eV, and the standard errors leave that out.", "A stack has a gap if r²SCAN gives it over 0.3 eV at its one k-point. The others are averaged in, and the mean is unsound if they are the majority.", "By our own rule, a cell is partly crystallised if its cations' strongest Bragg peak is over half a perfect crystal's. Glassy ones have 0.15 to 0.4 of it, and some lie between.", "The hybrid's gaps of these glasses can miss those of real films by about 2 eV either way. Silica's is 9.9 eV against a measured 8.9 (Afanas'ev and Stesmans, 2000)."], "this_stack": {"electron_barrier_ev": null, "hole_barrier_ev": null, "r2scan_gap_at_one_k_point_ev": 0.1}, "mean_of_all_stacks": {"electron_barrier_ev": null, "hole_barrier_ev": null, "percent_with_a_gap": 30.0}, "partly_crystallised": false, "strongest_bragg_peak_of_the_cations": 0.119, "mean_atom_of_the_channel_faces": {"bonds_to_insulator_anions": 1.812, "bonds_to_insulator_cations": 0.125, "bonds_along_the_face": 0.125, "share_with_under_four_bonds": 0.125}, "largest_force_left_ev_angstrom": 0.459, "quench_ps": 14.4, "structure_from_learned_potential": {"lattice_angstrom": [[11.361, 0.0, 0.0], [0.0, 11.361, 0.0], [0.0, 0.0, 31.797]], "sites_fractional": [["Ge", 0.009, 0.0135, 0.4333], ["Ge", 0.3143, 0.2973, 0.4492], ["Ge", 0.0663, 0.5453, 0.454], ["Ge", 0.2059, 0.7173, 0.4476], ["Ge", 0.5299, 0.0336, 0.4577], ["Ge", 0.7351, 0.246, 0.4316], ["Ge", 0.5024, 0.5114, 0.4379], ["Ge", 0.7103, 0.7265, 0.4531], ["Ge", 0.1376, 0.3762, 0.4082], ["Ge", 0.3934, 0.1315, 0.4044], ["Ge", 0.1385, 0.8759, 0.3991], ["Ge", 0.3662, 0.6374, 0.4005], ["Ge", 0.6258, 0.3913, 0.3933], ["Ge", 0.8693, 0.1227, 0.392], ["Ge", 0.6221, 0.8821, 0.4054], ["Ge", 0.881, 0.6297, 0.4125], ["Ge", 0.0054, 0.2582, 0.3584], ["Ge", 0.2622, 0.0083, 0.3583], ["Ge", 0.9993, 0.7513, 0.3596], ["Ge", 0.2491, 0.5015, 0.3579], ["Ge", 0.5029, 0.254, 0.3552], ["Ge", 0.7438, 0.9913, 0.355], ["Ge", 0.5004, 0.7579, 0.3586], ["Ge", 0.7657, 0.5124, 0.3578], ["Ge", 0.125, 0.125, 0.3126], ["Ge", 0.375, 0.375, 0.3126], ["Ge", 0.125, 0.625, 0.3126], ["Ge", 0.375, 0.875, 0.3126], ["Ge", 0.625, 0.125, 0.3126], ["Ge", 0.875, 0.375, 0.3126], ["Ge", 0.625, 0.625, 0.3126], ["Ge", 0.875, 0.875, 0.3126], ["Ge", 0.0, 0.0, 0.268], ["Ge", 0.25, 0.25, 0.268], ["Ge", 0.0, 0.5, 0.268], ["Ge", 0.25, 0.75, 0.268], ["Ge", 0.5, 0.0, 0.268], ["Ge", 0.75, 0.25, 0.268], ["Ge", 0.5, 0.5, 0.268], ["Ge", 0.75, 0.75, 0.268], ["Ge", 0.125, 0.375, 0.2233], ["Ge", 0.375, 0.125, 0.2233], ["Ge", 0.125, 0.875, 0.2233], ["Ge", 0.375, 0.625, 0.2233], ["Ge", 0.625, 0.375, 0.2233], ["Ge", 0.875, 0.125, 0.2233], ["Ge", 0.625, 0.875, 0.2233], ["Ge", 0.875, 0.625, 0.2233], ["Ge", 0.0, 0.25, 0.1786], ["Ge", 0.25, 0.0, 0.1786], ["Ge", 0.0, 0.75, 0.1786], ["Ge", 0.25, 0.5, 0.1786], ["Ge", 0.5, 0.25, 0.1786], ["Ge", 0.75, 0.0, 0.1786], ["Ge", 0.5, 0.75, 0.1786], ["Ge", 0.75, 0.5, 0.1786], ["Ge", 0.125, 0.125, 0.134], ["Ge", 0.375, 0.375, 0.134], ["Ge", 0.125, 0.625, 0.134], ["Ge", 0.375, 0.875, 0.134], ["Ge", 0.625, 0.125, 0.134], ["Ge", 0.875, 0.375, 0.134], ["Ge", 0.625, 0.625, 0.134], ["Ge", 0.875, 0.875, 0.134], ["Ge", 0.0081, 0.9943, 0.0891], ["Ge", 0.2598, 0.2384, 0.0887], ["Ge", 0.0065, 0.4936, 0.0863], ["Ge", 0.2541, 0.7415, 0.086], ["Ge", 0.4989, 0.002, 0.0892], ["Ge", 0.7555, 0.2466, 0.0867], ["Ge", 0.5043, 0.4982, 0.09], ["Ge", 0.7569, 0.7435, 0.0889], ["Ge", 0.1439, 0.3638, 0.044], ["Ge", 0.3837, 0.1185, 0.039], ["Ge", 0.1254, 0.8661, 0.0418], ["Ge", 0.3938, 0.6202, 0.0406], ["Ge", 0.6322, 0.383, 0.0445], ["Ge", 0.8943, 0.124, 0.0434], ["Ge", 0.6276, 0.8768, 0.0488], ["Ge", 0.8724, 0.6102, 0.0412], ["Ge", 0.0501, 0.2168, 0.9977], ["Ge", 0.2683, 0.9709, 0.9952], ["Ge", 0.9647, 0.7661, 0.9986], ["Ge", 0.2994, 0.4573, 0.9998], ["Ge", 0.4979, 0.2747, 0.9983], ["Ge", 0.7734, 0.9804, 0.0054], ["Ge", 0.5293, 0.7551, 0.9955], ["Ge", 0.7041, 0.5397, 0.9959], ["Si", 0.8663, 0.9849, 0.7998], ["O", 0.0728, 0.1407, 0.4572], ["Si", 0.508, 0.0499, 0.7784], ["O", 0.1711, 0.5246, 0.647], ["Be", 0.1781, 0.6502, 0.5347], ["N", 0.1194, 0.1224, 0.8936], ["Si", 0.2758, 0.9459, 0.7422], ["N", 0.2307, 0.6766, 0.5839], ["Si", 0.0685, 0.4181, 0.5483], ["N", 0.281, 0.6411, 0.8201], ["O", 0.8979, 0.5141, 0.6579], ["O", 0.8145, 0.2798, 0.4769], ["O", 0.0363, 0.3428, 0.8718], ["Si", 0.6702, 0.8083, 0.5438], ["O", 0.6588, 0.8286, 0.7335], ["O", 0.1973, 0.2992, 0.6469], ["O", 0.1234, 0.0711, 0.5331], ["N", 0.3992, 0.8502, 0.9741], ["Be", 0.4573, 0.1158, 0.7008], ["O", 0.9658, 0.2064, 0.7076], ["O", 0.412, 0.6489, 0.5301], ["O", 0.4647, 0.8478, 0.688], ["Be", 0.0508, 0.281, 0.7357], ["O", 0.3651, 0.0247, 0.5434], ["Be", 0.8707, 0.0284, 0.9211], ["N", 0.3962, 0.4218, 0.4648], ["O", 0.2087, 0.1909, 0.8191], ["Be", 0.6305, 0.2601, 0.791], ["O", 0.0949, 0.566, 0.8952], ["O", 0.6278, 0.1659, 0.4638], ["O", 0.7232, 0.8681, 0.5857], ["Be", 0.2334, 0.0477, 0.5659], ["O", 0.8868, 0.1542, 0.8931], ["Si", 0.0115, 0.482, 0.8637], ["N", 0.569, 0.0526, 0.7279], ["Be", 0.3112, 0.541, 0.7278], ["Be", 0.5333, 0.6295, 0.513], ["Si", 0.089, 0.8486, 0.831], ["Si", 0.612, 0.5596, 0.5846], ["O", 0.6207, 0.5127, 0.7491], ["Be", 0.2251, 0.1259, 0.7714], ["O", 0.8415, 0.4376, 0.7314], ["Be", 0.7737, 0.6116, 0.6519], ["O", 0.2219, 0.9385, 0.9417], ["O", 0.4864, 0.5013, 0.8202], ["O", 0.5376, 0.0138, 0.6033], ["Si", 0.1739, 0.3126, 0.7922], ["Be", 0.6597, 0.9709, 0.6182], ["O", 0.6312, 0.6685, 0.5491], ["O", 0.0079, 0.7496, 0.9457], ["O", 0.6628, 0.2831, 0.7462], ["O", 0.0541, 0.5332, 0.8185], ["N", 0.6072, 0.8119, 0.9432], ["Si", 0.0141, 0.2233, 0.9009], ["O", 0.5466, 0.9225, 0.7983], ["O", 0.0373, 0.33, 0.783], ["Si", 0.3869, 0.6813, 0.5784], ["Si", 0.268, 0.3077, 0.6027], ["Si", 0.7526, 0.2138, 0.5988], ["N", 0.3929, 0.8298, 0.5942], ["Be", 0.5739, 0.5751, 0.7919], ["O", 0.195, 0.5805, 0.7478], ["O", 0.3072, 0.427, 0.7041], ["Si", 0.348, 0.5143, 0.8337], ["O", 0.0627, 0.4067, 0.7042], ["O", 0.0966, 0.5366, 0.5157], ["N", 0.6164, 0.2773, 0.6066], ["O", 0.201, 0.7443, 0.5013], ["O", 0.2328, 0.7075, 0.9198], ["O", 0.6706, 0.905, 0.6636], ["O", 0.803, 0.0981, 0.8179], ["N", 0.5939, 0.6181, 0.4673], ["O", 0.7638, 0.4699, 0.9497], ["Be", 0.7366, 0.1613, 0.5036], ["Si", 0.6505, 0.8255, 0.7865], ["O", 0.0511, 0.8078, 0.8774], ["N", 0.3384, 0.0506, 0.7125], ["O", 0.6028, 0.2296, 0.9607], ["Be", 0.8687, 0.2349, 0.6732], ["N", 0.2887, 0.7365, 0.6656], ["O", 0.146, 0.9951, 0.754], ["O", 0.0022, 0.2743, 0.9494], ["Si", 0.391, 0.3631, 0.9096], ["N", 0.357, 0.0581, 0.7654], ["O", 0.6538, 0.6464, 0.6808], ["N", 0.4113, 0.3505, 0.6099], ["Be", 0.7869, 0.1513, 0.8606], ["O", 0.6488, 0.5273, 0.8785], ["O", 0.7814, 0.2278, 0.5474], ["O", 0.4729, 0.2416, 0.5335], ["O", 0.1959, 0.2418, 0.7466], ["Si", 0.7648, 0.5422, 0.9047], ["O", 0.9886, 0.9842, 0.9391], ["Be", 0.1163, 0.0356, 0.9358], ["O", 0.2346, 0.8759, 0.8306], ["O", 0.9574, 0.4612, 0.5772], ["Si", 0.5161, 0.3268, 0.5698], ["Be", 0.8277, 0.9629, 0.5836], ["O", 0.9802, 0.6306, 0.7171], ["O", 0.7652, 0.07, 0.6067], ["O", 0.315, 0.8123, 0.753], ["N", 0.3367, 0.4941, 0.8884], ["O", 0.9036, 0.0148, 0.7508], ["N", 0.9288, 0.9347, 0.5521], ["Be", 0.0917, 0.7122, 0.91], ["O", 0.0115, 0.8599, 0.7046], ["Si", 0.4627, 0.9449, 0.5688], ["O", 0.5179, 0.2196, 0.6812], ["O", 0.2714, 0.1815, 0.5792], ["N", 0.7623, 0.8037, 0.5016], ["Si", 0.5215, 0.3238, 0.6468], ["Be", 0.2463, 0.8283, 0.5887], ["N", 0.7385, 0.535, 0.6089], ["O", 0.4891, 0.6104, 0.6067], ["Si", 0.9746, 0.7407, 0.683], ["Be", 0.7168, 0.7765, 0.6847], ["Si", 0.6334, 0.1193, 0.9319], ["Si", 0.7567, 0.8059, 0.9354], ["Be", 0.6488, 0.1829, 0.7121], ["Be", 0.9695, 0.8647, 0.9156], ["O", 0.555, 0.4429, 0.6733], ["O", 0.4348, 0.6161, 0.7199], ["N", 0.4016, 0.3698, 0.9651], ["Be", 0.3883, 0.8176, 0.6468], ["O", 0.5496, 0.8815, 0.5333], ["Be", 0.2986, 0.8227, 0.9325], ["Si", 0.1878, 0.6632, 0.6376], ["Si", 0.1151, 0.1859, 0.5038], ["O", 0.8373, 0.7371, 0.6658], ["O", 0.2966, 0.2666, 0.8955], ["N", 0.8222, 0.8378, 0.9847], ["N", 0.0262, 0.298, 0.5203], ["Be", 0.7172, 0.4073, 0.7442], ["O", 0.568, 0.4547, 0.5523], ["O", 0.5201, 0.0337, 0.9311], ["Be", 0.5809, 0.2371, 0.8554], ["Be", 0.371, 0.7429, 0.7082], ["O", 0.7789, 0.8709, 0.8011], ["Be", 0.3266, 0.9326, 0.8631], ["O", 0.5081, 0.3321, 0.883], ["O", 0.7689, 0.1532, 0.6918], ["Si", 0.861, 0.9242, 0.5056], ["O", 0.3441, 0.0609, 0.8623], ["O", 0.5444, 0.1605, 0.8073], ["O", 0.3994, 0.8564, 0.894], ["Si", 0.4882, 0.8954, 0.9321], ["Si", 0.1495, 0.6162, 0.7937], ["O", 0.9522, 0.9024, 0.4662], ["Si", 0.2307, 0.5653, 0.9152], ["O", 0.6573, 0.3309, 0.8296], ["Si", 0.8578, 0.4418, 0.6147], ["Si", 0.19, 0.4134, 0.6777], ["Si", 0.2438, 0.1568, 0.8694], ["O", 0.0854, 0.7478, 0.7946], ["Si", 0.9464, 0.4957, 0.7067], ["Be", 0.8704, 0.1212, 0.7224], ["O", 0.6625, 0.1517, 0.8834], ["Be", 0.8837, 0.2797, 0.5181], ["O", 0.7834, 0.0392, 0.4951], ["O", 0.2693, 0.4085, 0.8097], ["O", 0.6112, 0.6995, 0.8004], ["O", 0.2044, 0.5117, 0.9609], ["Si", 0.5613, 0.5566, 0.7043], ["Be", 0.0614, 0.9655, 0.5576], ["Be", 0.2937, 0.7721, 0.8021], ["O", 0.1937, 0.3976, 0.5716], ["O", 0.7504, 0.0559, 0.9529], ["O", 0.1711, 0.9346, 0.5852], ["O", 0.1517, 0.1062, 0.9822], ["N", 0.8494, 0.2968, 0.6271], ["Be", 0.3606, 0.1691, 0.5382], ["O", 0.7892, 0.6769, 0.9191], ["O", 0.8778, 0.5072, 0.8753], ["Si", 0.5823, 0.9203, 0.703], ["O", 0.9942, 0.9496, 0.8196], ["Be", 0.0235, 0.9553, 0.7356], ["Be", 0.5862, 0.4309, 0.8543], ["O", 0.8258, 0.8952, 0.9028], ["O", 0.257, 0.2243, 0.4975], ["O", 0.055, 0.7169, 0.6417]]}, "structure_after_r2scan": {"lattice_angstrom": [[11.361, 0.0, 0.0], [0.0, 11.361, 0.0], [0.0, 0.0, 31.797]], "sites_fractional": [["Ge", 0.0009, 0.0128, 0.4339], ["Ge", 0.3125, 0.2932, 0.4505], ["Ge", 0.0604, 0.5445, 0.4541], ["Ge", 0.1985, 0.7172, 0.4491], ["Ge", 0.5277, 0.0351, 0.4647], ["Ge", 0.7314, 0.2453, 0.4331], ["Ge", 0.4977, 0.5079, 0.4389], ["Ge", 0.7016, 0.7256, 0.4548], ["Ge", 0.1347, 0.3754, 0.4079], ["Ge", 0.3939, 0.123, 0.4045], ["Ge", 0.1331, 0.8758, 0.4005], ["Ge", 0.3609, 0.6377, 0.4015], ["Ge", 0.6252, 0.3906, 0.3944], ["Ge", 0.8636, 0.1227, 0.3926], ["Ge", 0.6119, 0.8867, 0.4062], ["Ge", 0.8748, 0.6287, 0.4125], ["Ge", 0.0035, 0.2553, 0.3585], ["Ge", 0.2589, 0.0058, 0.3585], ["Ge", 0.9974, 0.7499, 0.3599], ["Ge", 0.2481, 0.5002, 0.3581], ["Ge", 0.5005, 0.252, 0.3564], ["Ge", 0.7401, 0.9887, 0.3553], ["Ge", 0.4994, 0.7555, 0.359], ["Ge", 0.7629, 0.5119, 0.3575], ["Ge", 0.125, 0.125, 0.3126], ["Ge", 0.375, 0.375, 0.3126], ["Ge", 0.125, 0.625, 0.3126], ["Ge", 0.375, 0.875, 0.3126], ["Ge", 0.625, 0.125, 0.3126], ["Ge", 0.875, 0.375, 0.3126], ["Ge", 0.625, 0.625, 0.3126], ["Ge", 0.875, 0.875, 0.3126], ["Ge", 0.0, 0.0, 0.268], ["Ge", 0.25, 0.25, 0.268], ["Ge", 0.0, 0.5, 0.268], ["Ge", 0.25, 0.75, 0.268], ["Ge", 0.5, 0.0, 0.268], ["Ge", 0.75, 0.25, 0.268], ["Ge", 0.5, 0.5, 0.268], ["Ge", 0.75, 0.75, 0.268], ["Ge", 0.125, 0.375, 0.2233], ["Ge", 0.375, 0.125, 0.2233], ["Ge", 0.125, 0.875, 0.2233], ["Ge", 0.375, 0.625, 0.2233], ["Ge", 0.625, 0.375, 0.2233], ["Ge", 0.875, 0.125, 0.2233], ["Ge", 0.625, 0.875, 0.2233], ["Ge", 0.875, 0.625, 0.2233], ["Ge", 0.0, 0.25, 0.1786], ["Ge", 0.25, 0.0, 0.1786], ["Ge", 0.0, 0.75, 0.1786], ["Ge", 0.25, 0.5, 0.1786], ["Ge", 0.5, 0.25, 0.1786], ["Ge", 0.75, 0.0, 0.1786], ["Ge", 0.5, 0.75, 0.1786], ["Ge", 0.75, 0.5, 0.1786], ["Ge", 0.125, 0.125, 0.134], ["Ge", 0.375, 0.375, 0.134], ["Ge", 0.125, 0.625, 0.134], ["Ge", 0.375, 0.875, 0.134], ["Ge", 0.625, 0.125, 0.134], ["Ge", 0.875, 0.375, 0.134], ["Ge", 0.625, 0.625, 0.134], ["Ge", 0.875, 0.875, 0.134], ["Ge", 0.0026, 0.9983, 0.0897], ["Ge", 0.2542, 0.2421, 0.0891], ["Ge", 0.0039, 0.4937, 0.0875], ["Ge", 0.2496, 0.7445, 0.0859], ["Ge", 0.49, 0.0095, 0.0908], ["Ge", 0.7533, 0.2483, 0.0879], ["Ge", 0.4999, 0.5035, 0.0904], ["Ge", 0.7499, 0.7484, 0.0896], ["Ge", 0.1341, 0.3646, 0.0442], ["Ge", 0.3696, 0.1186, 0.0388], ["Ge", 0.1151, 0.8684, 0.0426], ["Ge", 0.3845, 0.6187, 0.0401], ["Ge", 0.615, 0.3743, 0.0459], ["Ge", 0.884, 0.1247, 0.0436], ["Ge", 0.6166, 0.8839, 0.0517], ["Ge", 0.8731, 0.6199, 0.0428], ["Ge", 0.0348, 0.2195, 0.9989], ["Ge", 0.2455, 0.9776, 0.9957], ["Ge", 0.9539, 0.774, 0.9991], ["Ge", 0.2856, 0.4588, 0.0002], ["Ge", 0.481, 0.2724, 0.9984], ["Ge", 0.7586, 0.9836, 0.0075], ["Ge", 0.4997, 0.7763, 0.0011], ["Ge", 0.731, 0.5043, 0.0007], ["Si", 0.8469, 0.984, 0.8009], ["O", 0.0672, 0.1394, 0.4574], ["Si", 0.4899, 0.0467, 0.7794], ["O", 0.1552, 0.5218, 0.6482], ["Be", 0.169, 0.6458, 0.5353], ["N", 0.0932, 0.1257, 0.8948], ["Si", 0.2568, 0.9448, 0.7428], ["N", 0.2182, 0.6721, 0.5849], ["Si", 0.0601, 0.4144, 0.549], ["N", 0.264, 0.643, 0.8224], ["O", 0.8849, 0.5115, 0.6585], ["O", 0.8118, 0.2714, 0.479], ["O", 0.0021, 0.3478, 0.8742], ["Si", 0.6607, 0.8043, 0.5456], ["O", 0.639, 0.8244, 0.7359], ["O", 0.1841, 0.2955, 0.6479], ["O", 0.1157, 0.0661, 0.5324], ["N", 0.3747, 0.8618, 0.9769], ["Be", 0.4394, 0.1126, 0.7021], ["O", 0.9494, 0.2043, 0.7102], ["O", 0.3993, 0.6445, 0.531], ["O", 0.4483, 0.8453, 0.6892], ["Be", 0.034, 0.2817, 0.7371], ["O", 0.3546, 0.0189, 0.545], ["Be", 0.8481, 0.0263, 0.9224], ["N", 0.4011, 0.4112, 0.4676], ["O", 0.19, 0.1921, 0.821], ["Be", 0.613, 0.2585, 0.7924], ["O", 0.0785, 0.5661, 0.8967], ["O", 0.6201, 0.1727, 0.4649], ["O", 0.7133, 0.8638, 0.5877], ["Be", 0.2224, 0.0423, 0.5661], ["O", 0.8614, 0.1541, 0.8957], ["Si", 0.9908, 0.4877, 0.8647], ["N", 0.5519, 0.0489, 0.7296], ["Be", 0.2949, 0.5409, 0.7281], ["Be", 0.5213, 0.6328, 0.5139], ["Si", 0.0711, 0.8506, 0.8319], ["Si", 0.6004, 0.5538, 0.5849], ["O", 0.6049, 0.5118, 0.7506], ["Be", 0.2085, 0.1259, 0.7724], ["O", 0.826, 0.4369, 0.7323], ["Be", 0.7607, 0.607, 0.6525], ["O", 0.1978, 0.9402, 0.9423], ["O", 0.4712, 0.5007, 0.8226], ["O", 0.5251, 0.0072, 0.6053], ["Si", 0.1588, 0.3137, 0.7931], ["Be", 0.6481, 0.9668, 0.62], ["O", 0.6202, 0.6644, 0.5501], ["O", 0.9853, 0.7456, 0.9461], ["O", 0.6472, 0.2816, 0.7481], ["O", 0.0362, 0.5364, 0.8199], ["N", 0.584, 0.8154, 0.9494], ["Si", 0.9879, 0.226, 0.9025], ["O", 0.5277, 0.9205, 0.8007], ["O", 0.0224, 0.3335, 0.7845], ["Si", 0.3747, 0.6758, 0.5796], ["Si", 0.256, 0.3033, 0.6038], ["Si", 0.7417, 0.2108, 0.6007], ["N", 0.3796, 0.8242, 0.5954], ["Be", 0.5558, 0.5742, 0.7925], ["O", 0.1802, 0.579, 0.7497], ["O", 0.2909, 0.4252, 0.7056], ["Si", 0.3318, 0.5163, 0.835], ["O", 0.0477, 0.4043, 0.7053], ["O", 0.0892, 0.5318, 0.5159], ["N", 0.6052, 0.2731, 0.609], ["O", 0.1905, 0.7439, 0.503], ["O", 0.2135, 0.7101, 0.9218], ["O", 0.6568, 0.9015, 0.6658], ["O", 0.7852, 0.0982, 0.8192], ["N", 0.5836, 0.6198, 0.4685], ["O", 0.7648, 0.4514, 0.9505], ["Be", 0.7294, 0.1626, 0.5049], ["Si", 0.6316, 0.8231, 0.7884], ["O", 0.032, 0.8076, 0.8783], ["N", 0.3191, 0.0489, 0.7133], ["O", 0.5926, 0.2318, 0.9624], ["Be", 0.8535, 0.2327, 0.6751], ["N", 0.2726, 0.7333, 0.6673], ["O", 0.1268, 0.9925, 0.7559], ["O", 0.9796, 0.2758, 0.9514], ["Si", 0.3692, 0.3628, 0.9105], ["N", 0.3389, 0.0559, 0.767], ["O", 0.6388, 0.643, 0.6817], ["N", 0.3994, 0.3447, 0.6112], ["Be", 0.7646, 0.1514, 0.8615], ["O", 0.629, 0.5141, 0.8853], ["O", 0.772, 0.2255, 0.5494], ["O", 0.4656, 0.2323, 0.5358], ["O", 0.1808, 0.2423, 0.7482], ["Si", 0.7482, 0.5381, 0.9081], ["O", 0.9658, 0.981, 0.9398], ["Be", 0.0921, 0.0352, 0.9356], ["O", 0.2164, 0.8793, 0.833], ["O", 0.948, 0.4566, 0.5779], ["Si", 0.5061, 0.3206, 0.5715], ["Be", 0.8159, 0.9611, 0.5852], ["O", 0.9659, 0.6289, 0.7179], ["O", 0.753, 0.0666, 0.6088], ["O", 0.2983, 0.8121, 0.7549], ["N", 0.322, 0.4971, 0.8903], ["O", 0.8844, 0.0114, 0.7519], ["N", 0.9166, 0.937, 0.5529], ["Be", 0.0731, 0.7125, 0.9107], ["O", 0.995, 0.8582, 0.7052], ["Si", 0.4513, 0.9385, 0.5705], ["O", 0.502, 0.2164, 0.6833], ["O", 0.2594, 0.1769, 0.5802], ["N", 0.7532, 0.8007, 0.5035], ["Si", 0.5082, 0.3197, 0.6483], ["Be", 0.2328, 0.8242, 0.5886], ["N", 0.7268, 0.5305, 0.6096], ["O", 0.4779, 0.6049, 0.6074], ["Si", 0.9598, 0.7385, 0.6835], ["Be", 0.7015, 0.7726, 0.6844], ["Si", 0.6157, 0.12, 0.9334], ["Si", 0.734, 0.8021, 0.9411], ["Be", 0.6317, 0.181, 0.7136], ["Be", 0.9466, 0.8608, 0.9159], ["O", 0.5405, 0.4385, 0.6755], ["O", 0.4198, 0.6146, 0.7215], ["N", 0.3863, 0.3697, 0.9661], ["Be", 0.372, 0.8137, 0.6479], ["O", 0.5386, 0.8746, 0.5354], ["Be", 0.2757, 0.8273, 0.9332], ["Si", 0.1736, 0.6603, 0.6384], ["Si", 0.1092, 0.1831, 0.5039], ["O", 0.8223, 0.7335, 0.6667], ["O", 0.2657, 0.2734, 0.8985], ["N", 0.8052, 0.8378, 0.989], ["N", 0.0204, 0.2927, 0.5221], ["Be", 0.7013, 0.406, 0.7446], ["O", 0.5574, 0.4476, 0.5534], ["O", 0.5, 0.0377, 0.9352], ["Be", 0.5572, 0.2306, 0.8555], ["Be", 0.355, 0.7414, 0.7091], ["O", 0.7592, 0.8705, 0.8037], ["Be", 0.3073, 0.9377, 0.865], ["O", 0.4829, 0.3242, 0.8835], ["O", 0.7522, 0.152, 0.6936], ["Si", 0.8485, 0.9239, 0.5067], ["O", 0.3217, 0.0662, 0.8678], ["O", 0.5251, 0.1582, 0.8086], ["O", 0.3804, 0.8604, 0.8964], ["Si", 0.4671, 0.8999, 0.9347], ["Si", 0.1341, 0.617, 0.7949], ["O", 0.9399, 0.9052, 0.4673], ["Si", 0.2145, 0.5678, 0.9162], ["O", 0.6389, 0.3263, 0.8322], ["Si", 0.8468, 0.438, 0.6151], ["Si", 0.1752, 0.4102, 0.6783], ["Si", 0.2191, 0.161, 0.8716], ["O", 0.0712, 0.7495, 0.7958], ["Si", 0.9317, 0.4941, 0.7072], ["Be", 0.8532, 0.1192, 0.7238], ["O", 0.6403, 0.1467, 0.8844], ["Be", 0.8782, 0.2745, 0.5208], ["O", 0.7623, 0.0343, 0.4975], ["O", 0.2532, 0.4086, 0.8123], ["O", 0.5942, 0.6971, 0.8039], ["O", 0.1893, 0.5156, 0.9624], ["Si", 0.5458, 0.5543, 0.7053], ["Be", 0.0505, 0.9646, 0.5577], ["Be", 0.275, 0.7745, 0.8035], ["O", 0.1847, 0.3958, 0.5729], ["O", 0.731, 0.0529, 0.9543], ["O", 0.1583, 0.9314, 0.5859], ["O", 0.1321, 0.1067, 0.9824], ["N", 0.8393, 0.2934, 0.6288], ["Be", 0.3516, 0.163, 0.5399], ["O", 0.7542, 0.6647, 0.932], ["O", 0.8606, 0.5299, 0.8767], ["Si", 0.5659, 0.9164, 0.7046], ["O", 0.974, 0.9497, 0.8216], ["Be", 0.0052, 0.9536, 0.7362], ["Be", 0.5668, 0.4254, 0.8565], ["O", 0.8018, 0.8835, 0.9061], ["O", 0.2518, 0.2206, 0.4982], ["O", 0.0404, 0.714, 0.6424]]}, "definitions": "The barrier for holes is the channel's valence edge less the insulator's, and that for electrons is the insulator's conduction edge less the channel's. By our own rule, the glass's valence edge passes over one filled level for every 20 anions, which in oxides usually puts it 0.2 to 0.7 eV under the highest, and with nitrogen can put it further. Its conduction edge passes over up to as many empty levels that are spread over fewer than ten atoms.", "notes_on_the_results": {"why_null": "Most of this design's stacks have no gap, so charge can cross their interfaces and pin the line-up. The mean barriers are left null, as are those of each stack with no gap."}, "run_times": ["r²SCAN and HSE06 on the channel's crystal in our DFT code (8 atoms): 44 s on 16 vCPUs (Intel Xeon).", "melt, quench and vibrations of the glass with PET-MAD, 6 runs (132 atoms): 3,693 to 4,147 s each on 4 vCPUs (AMD EPYC).", "r²SCAN relaxation of the glass in our DFT code, 6 runs (132 atoms): 195 to 330 s each on 16 vCPUs (AMD EPYC, Intel Xeon).", "levels of the glass in our DFT code, once with HSE06 and twice with dielectric-dependent PBE0, 6 runs (132 atoms): 140 to 276 s each on 16 vCPUs (AMD EPYC, Intel Xeon).", "melt and quench of the insulator on the channel with PET-MAD, 10 runs (268 atoms): 1,279 to 1,551 s each on 16 vCPUs (AMD EPYC).", "r²SCAN relaxation of the stack in our DFT code, 10 runs (268 atoms): 266 to 785 s each on 16 vCPUs (AMD EPYC, Intel Xeon)."]}